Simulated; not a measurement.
{"formula": "Ta2PdSe2S4", "space_group": "C2/m", "property": "orbital make-up of the electronic states", "method": {"name": "r²SCAN+rVV10, with Löwdin's projections of the states", "program": "our DFT code", "known_error": "In our tests on 61 crystals, our DFT code and VASP agreed within 0.05 eV on a centre and 1 point on a share nine times in ten, but another choice of orbitals often changes a share by 10 to 60% of itself, and typically moves a centre by 0.1 eV, or by 0.3 for an early metal's d and 0.7 for a metal's p."}, "notes": ["Our DFT code projects the states on free atoms' orbitals, made orthogonal by Löwdin's method, and our own script averages over energy, so counts and shares are approximate.", "A shell's centre is the mean energy of the middle 80% of its filled states, over all its element's atoms, and its marks are the means around their 10% and 90% points. Its count includes its share of the bonds, so a formally empty shell has one too.", "Energies are from the Fermi level, and states are counted down to −12 eV, or −17 for Ta 5d, Se 4p and S 3p. A shell may have gaps between its marks, so its centre is a mean and needn't be a level. Weight in a distant band can pull a mark far out, and the centre too.", "Densities of states are of both spins, and are converged to about 5%, except beside narrow peaks and in dips. Those at the Fermi level are averaged over about 0.1 eV, so beside a steep edge they take in its tail.", "The rest of the states lies in shells that aren't named, such as most elements' outer s, or in no orbital, as between the atoms. Most metals' empty p shells aren't projected on, so their neighbours' counts and shares take in part of that weight.", "These states are calculated without spin–orbit coupling, which would split Se 4p and Ta 5d."], "caution": "The crystal's structure or ground state is in some doubt; see the notes after the results.", "structure": {"cell": {"a": 12.258, "b": 3.327, "c": 10.429, "beta": 118.7}, "sites": [["Pd", "2a", 0, 0, 0], ["Ta", "4i", 0.3116, 0, 0.7005], ["Se", "4i", 0.2283, 0, 0.1337], ["S", "4i", 0.0183, 0, 0.234], ["S", "4i", 0.3398, 0, 0.4681]], "relaxed_in": "r²SCAN+rVV10", "starting_structure": "a calculated one from the Open Quantum Materials Database"}, "values": {"filled_shells": {"Pd 4d": {"electrons_per_atom": 8.9, "centre_eV": -3.35, "lower_mark_eV": -5.4, "upper_mark_eV": -1.6}, "Ta 5d": {"electrons_per_atom": 3.6, "centre_eV": null, "lower_mark_eV": null, "upper_mark_eV": -1.5}, "Se 4p": {"electrons_per_atom": 4.3, "centre_eV": -3.24, "lower_mark_eV": -5.7, "upper_mark_eV": -1.2}, "S 3p": {"electrons_per_atom": 4.4, "centre_eV": -3.47, "lower_mark_eV": -5.8, "upper_mark_eV": -1.2}}, "states_at_the_fermi_level_per_eV_per_atom": 0.05, "mean_states_per_eV_per_atom_in_ranges_from_the_fermi_level": {"−1.5 to 0 eV": 0.43, "−0.3 to 0 eV": 0.048, "0 to 0.3 eV": 0.13, "0 to 1.5 eV": 0.27}, "shares_at_the_fermi_level_percent": {"Ta 5d": 53, "S 3p": 24, "Se 4p": 7, "Pd 4d": 6, "the rest": 10}, "states_at_the_fermi_level_per_eV_per_atom_of_its_element": {"Pd 4d": 0.028, "Ta 5d": 0.12, "Se 4p": 0.017, "S 3p": 0.027}}, "ground_state": {"method": "r²SCAN+rVV10", "program": "our DFT code", "energy_above_hull_meV_per_atom": 12, "magnetic_order": "none"}, "notes_on_the_results": {"notes": ["Part of Ta 5d lies far down, among the s bands, which pull its lower mark down to −10.7 eV, and can pull its centre too, which comes out at −4.06 eV, so neither is given as a value.", "Within 1.5 eV of the Fermi level the density of states, per eV and atom and averaged over about 0.1 eV, is highest (1.11) at the lower end of that range. Within 1.5 eV of the Fermi level it is lowest (0.029) at −0.05 eV.", "The remaining notes are on the crystal's structure and ground state.", "The crystal lies 12 meV per atom above another structure of this formula, one from OQMD in space group C2/m too but with its atoms arranged differently.", "The ground state's bands, in r²SCAN+rVV10, touch or overlap only slightly, and that functional can close a real gap."]}, "run_times": {"this_property": ["Our DFT code, r²SCAN+rVV10 single point with density of states (9 atoms, 11×11×11 k-mesh, 21×21×21 k-mesh for the density of states): 4.8 min on 16 vCPUs (Intel Xeon)."]}}